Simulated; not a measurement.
{"material": "In₀.₁₈₇₅Al₀.₀₆₂₅Ga₀.₇₅N/GaN on GaN(0001)", "family": "junctions of wurtzite nitrides and oxides", "design": {"substrate": "GaN", "face": "0001", "first": "In0.1875Al0.0625Ga0.75N", "second": "GaN"}, "junction": "In₀.₁₈₇₅Al₀.₀₆₂₅Ga₀.₇₅N/GaN on GaN(0001)", "substrate": "GaN", "face": "0001", "method": "VASP. Each layer is strained to the substrate's lattice and relaxed in r²SCAN+rVV10. Its band edges are HSE06's, plus the shift that spin–orbit coupling gives the valence edge in r²SCAN. A superlattice of the two, relaxed in r²SCAN, lines them up. An alloy's conduction edge is the centre of its lowest unfolded valley.", "check_against_measurements": {"summary": "Against ten measured wurtzite junctions, all with GaN or ZnO as one side, changes in the barrier for holes were worse than predicting none. That comes from ScAlN on GaN, which missed a second-hand value (Jin et al., 2020, as quoted by Lonergan et al., 2026) by 0.79 eV. Our DFT code gives the same barrier within 0.01, and the cause is unchecked. Scandium was left out of these rules after that was seen. The other nine missed by 0.07 on average, where their measured barriers average only 0.11 and none is over 0.25, so they miss the bar too. Of four barriers for electrons, two came out at about half the measured value, and one at over twice it. Larger barriers are unchecked, and the gaps weren't scored.", "properties": {"barrier for electrons": {"bar": "missed, with only four measured junctions against the six needed, which were 0.18 eV off on barriers that average 0.33", "least_change_taken_as_resolved": "0.35 eV"}, "barrier for holes": {"bar": "missed, with an error in a change of 0.25 eV, or 0.09 without one junction with scandium, where predicting no change has 0.17 and the bar is half of that", "least_change_taken_as_resolved": "0.35 eV"}}, "failed": {"barrier for holes, counting one junction with scandium, which was then left out of the family": "an error in a change of 0.25 eV, against a bar of 0.09 and 0.17 for predicting no change"}}, "limits": "The atoms are at rest and the interfaces abrupt. Each layer is taken as coherent and uniform, whether or not it could be grown so. This method's gaps are mostly too small, by up to about 0.3 eV in cubic III–V compounds, 0.5 in cubic II–VI ones and 0.9 in ZnO, so it can close a narrow gap that is really open. On this polar face the layers' polarisation gives them fields. The barriers are the steps at the interfaces, without those. An alloy's small cell can split its top valence bands without any strain, which lifts its valence edge. The small cell also mixes the valleys, so the conduction edge can lie 0.3 eV above the cell's lowest level, and is then uncertain by about 0.1. The line-up is the mean over two cuts of the alloy's cell, of which the first is shown.", "definition": "A barrier is the step in energy that a carrier meets in passing from the first layer into the second, as the mean of the superlattice's two interfaces. For electrons it is the second layer's conduction edge less the first's, and for holes the first layer's valence edge less the second's.", "barriers_eV": {"HSE06": {"electrons": 0.417, "holes": 0.158}, "HSE06 with spin–orbit coupling": {"electrons": 0.417, "holes": 0.152}}, "alignment_as_calculated": "of type I, with both carriers in the first layer, though its smaller barrier is near enough to zero for the method's error to change the type", "fields_along_0001_in_the_superlattices_layers_MV_per_cm": [-1.7, 1.4], "first_layer": {"material": "In0.1875Al0.0625Ga0.75N", "cell": "one special quasirandom structure of 32 atoms", "unstrained_a_by_Vegards_law_A": 3.245, "mean_strain_in_plane_percent": -1.94, "strain_along_growth_axis_percent": 1.11, "mean_tensile_stress_in_plane_GPa": -8.4, "mean_bond_lengths_A": {"Al–N": 1.894, "Ga–N": 1.944, "In–N": 2.088}, "band_gap_eV": {"HSE06": 2.649, "HSE06 with spin–orbit coupling": 2.653}, "HSE06_valleys_above_conduction_edge_eV": {"Γ": [0.0], "U": [2.33, 2.34, 2.35], "K": [3.19], "M": [3.55, 3.54, 3.59]}, "r2SCAN_splitting_of_top_two_valence_bands_by_strain_and_the_cells_low_symmetry_eV": 0.021, "structure_before_relaxing": {"cell_A": [[6.364, 0.0, 0.0], [-3.182, 5.511, 0.0], [0.0, 0.0, 10.661]], "symbols": ["In", "N", "Ga", "N", "Ga", "N", "Ga", "N", "Al", "N", "Ga", "N", "Ga", "N", "Ga", "N", "Ga", "N", "Ga", "N", "Ga", "N", "In", "N", "Ga", "N", "Ga", "N", "In", "N", "Ga", "N"], "positions_A": [[0.0, 1.837, 1.333], [0.0, 1.837, 3.331], [1.591, 0.919, 3.998], [1.591, 0.919, 0.666], [0.0, 1.837, 6.663], [0.0, 1.837, 8.662], [1.591, 0.919, 9.328], [1.591, 0.919, 5.997], [-1.591, 4.593, 1.333], [-1.591, 4.593, 3.331], [0.0, 3.674, 3.998], [0.0, 3.674, 0.666], [-1.591, 4.593, 6.663], [-1.591, 4.593, 8.662], [0.0, 3.674, 9.328], [0.0, 3.674, 5.997], [3.182, 1.837, 1.333], [3.182, 1.837, 3.331], [4.773, 0.919, 3.998], [4.773, 0.919, 0.666], [3.182, 1.837, 6.663], [3.182, 1.837, 8.662], [4.773, 0.919, 9.328], [4.773, 0.919, 5.997], [1.591, 4.593, 1.333], [1.591, 4.593, 3.331], [3.182, 3.674, 3.998], [3.182, 3.674, 0.666], [1.591, 4.593, 6.663], [1.591, 4.593, 8.662], [3.182, 3.674, 9.328], [3.182, 3.674, 5.997]]}, "structure_after_relaxing": {"cell_A": [[6.364, 0.0, 0.0], [-3.182, 5.511, 0.0], [0.0, 0.0, 10.653]], "symbols": ["In", "N", "Ga", "N", "Ga", "N", "Ga", "N", "Al", "N", "Ga", "N", "Ga", "N", "Ga", "N", "Ga", "N", "Ga", "N", "Ga", "N", "In", "N", "Ga", "N", "Ga", "N", "In", "N", "Ga", "N"], "positions_A": [[0.049, 1.839, 1.407], [0.008, 1.83, 3.506], [1.601, 0.89, 4.04], [1.69, 0.822, 0.583], [0.002, 1.854, 6.611], [0.095, 1.904, 8.577], [1.605, 0.924, 9.271], [1.597, 0.902, 5.995], [-1.579, 4.6, 1.306], [-1.589, 4.607, 3.225], [-0.032, 3.691, 4.002], [-0.04, 3.785, 0.636], [-1.599, 4.58, 6.66], [-1.601, 4.585, 8.633], [-0.011, 3.681, 9.338], [-0.105, 3.643, 5.928], [3.158, 1.826, 1.375], [3.155, 1.829, 3.33], [4.748, 0.921, 4.009], [4.686, 0.867, 0.804], [3.176, 1.86, 6.619], [3.091, 1.915, 8.563], [4.764, 0.954, 9.365], [4.762, 1.018, 5.953], [1.58, 4.57, 1.37], [1.581, 4.581, 3.347], [3.205, 3.674, 3.946], [3.222, 3.681, 0.709], [1.604, 4.57, 6.669], [1.603, 4.487, 8.763], [3.195, 3.664, 9.375], [3.289, 3.629, 5.88]]}}, "second_layer": {"material": "GaN", "cell": "four atoms", "unstrained_a_by_Vegards_law_A": 3.182, "mean_strain_in_plane_percent": 0.0, "strain_along_growth_axis_percent": -0.0, "mean_tensile_stress_in_plane_GPa": 0.0, "mean_bond_lengths_A": {"Ga–N": 1.947}, "band_gap_eV": {"HSE06": 3.224, "HSE06 with spin–orbit coupling": 3.223}, "HSE06_valleys_above_conduction_edge_eV": {"Γ": [-0.0], "U": [2.18, 2.18, 2.18], "K": [3.11], "M": [3.15, 3.15, 3.15]}, "r2SCAN_splitting_of_top_two_valence_bands_eV": 0.004, "structure_before_relaxing": {"cell_A": [[3.182, 0.0, 0.0], [-1.591, 2.756, 0.0], [0.0, 0.0, 5.181]], "symbols": ["Ga", "N", "Ga", "N"], "positions_A": [[0.0, 1.837, 1.295], [0.0, 1.837, 3.238], [1.591, 0.919, 3.886], [1.591, 0.919, 0.648]]}, "structure_after_relaxing": {"cell_A": [[3.182, 0.0, 0.0], [-1.591, 2.756, 0.0], [0.0, 0.0, 5.181]], "symbols": ["Ga", "N", "Ga", "N"], "positions_A": [[0.0, 1.837, 1.291], [0.0, 1.837, 3.243], [1.591, 0.919, 3.881], [1.591, 0.919, 0.652]]}}, "superlattice_before_relaxing": {"cell_A": [[6.364, 0.0, 0.0], [-3.182, 5.511, 0.0], [0.0, 0.0, 31.522]], "symbols": ["In", "N", "Ga", "N", "Ga", "N", "Ga", "N", "Al", "N", "Ga", "N", "Ga", "N", "Ga", "N", "Ga", "N", "Ga", "N", "Ga", "N", "In", "N", "Ga", "N", "Ga", "N", "In", "N", "Ga", "N", "In", "N", "Ga", "N", "Al", "N", "Ga", "N", "Ga", "N", "Ga", "N", "Ga", "N", "Ga", "N", "Ga", "N", "Ga", "N", "Ga", "N", "Ga", "N", "Ga", "N", "Ga", "N", "Ga", "N", "Ga", "N", "Ga", "N", "Ga", "N", "Ga", "N", "Ga", "N", "Ga", "N", "Ga", "N", "Ga", "N", "Ga", "N", "Ga", "N", "Ga", "N", "Ga", "N", "Ga", "N", "Ga", "N", "Ga", "N", "Ga", "N", "Ga", "N"], "positions_A": [[0.049, 1.839, 1.407], [0.008, 1.83, 3.506], [1.601, 0.89, 4.04], [1.69, 0.822, 0.583], [0.002, 1.854, 6.611], [0.095, 1.904, 8.577], [1.605, 0.924, 9.271], [1.597, 0.902, 5.995], [-1.579, 4.6, 1.306], [-1.589, 4.607, 3.225], [-0.032, 3.691, 4.002], [-0.04, 3.785, 0.636], [-1.599, 4.58, 6.66], [-1.601, 4.585, 8.633], [-0.011, 3.681, 9.338], [-0.105, 3.643, 5.928], [3.158, 1.826, 1.375], [3.155, 1.829, 3.33], [4.748, 0.921, 4.009], [4.686, 0.867, 0.804], [3.176, 1.86, 6.619], [3.091, 1.915, 8.563], [4.764, 0.954, 9.365], [4.762, 1.018, 5.953], [1.58, 4.57, 1.37], [1.581, 4.581, 3.347], [3.205, 3.674, 3.946], [3.222, 3.681, 0.709], [1.604, 4.57, 6.669], [1.603, 4.487, 8.763], [3.195, 3.664, 9.375], [3.289, 3.629, 5.88], [0.049, 1.839, 12.06], [0.008, 1.83, 14.158], [1.601, 0.89, 14.693], [1.69, 0.822, 11.235], [-1.579, 4.6, 11.959], [-1.589, 4.607, 13.878], [-0.032, 3.691, 14.655], [-0.04, 3.785, 11.289], [3.158, 1.826, 12.028], [3.155, 1.829, 13.983], [4.748, 0.921, 14.662], [4.686, 0.867, 11.457], [1.58, 4.57, 12.023], [1.581, 4.581, 14.0], [3.205, 3.674, 14.599], [3.222, 3.681, 11.362], [0.0, 1.837, 17.27], [-0.0, 1.837, 19.222], [1.591, 0.919, 19.86], [1.591, 0.919, 16.632], [0.0, 1.837, 22.451], [-0.0, 1.837, 24.403], [1.591, 0.919, 25.041], [1.591, 0.919, 21.812], [0.0, 1.837, 27.632], [-0.0, 1.837, 29.584], [1.591, 0.919, 30.222], [1.591, 0.919, 26.993], [-1.591, 4.593, 17.27], [-1.591, 4.593, 19.222], [-0.0, 3.674, 19.86], [0.0, 3.674, 16.632], [-1.591, 4.593, 22.451], [-1.591, 4.593, 24.403], [-0.0, 3.674, 25.041], [0.0, 3.674, 21.812], [-1.591, 4.593, 27.632], [-1.591, 4.593, 29.584], [-0.0, 3.674, 30.222], [0.0, 3.674, 26.993], [3.182, 1.837, 17.27], [3.182, 1.837, 19.222], [4.773, 0.919, 19.86], [4.773, 0.919, 16.632], [3.182, 1.837, 22.451], [3.182, 1.837, 24.403], [4.773, 0.919, 25.041], [4.773, 0.919, 21.812], [3.182, 1.837, 27.632], [3.182, 1.837, 29.584], [4.773, 0.919, 30.222], [4.773, 0.919, 26.993], [1.591, 4.593, 17.27], [1.591, 4.593, 19.222], [3.182, 3.674, 19.86], [3.182, 3.674, 16.632], [1.591, 4.593, 22.451], [1.591, 4.593, 24.403], [3.182, 3.674, 25.041], [3.182, 3.674, 21.812], [1.591, 4.593, 27.632], [1.591, 4.593, 29.584], [3.182, 3.674, 30.222], [3.182, 3.674, 26.993]]}, "superlattice_after_relaxing": {"cell_A": [[6.364, 0.0, 0.0], [-3.182, 5.511, 0.0], [0.0, 0.0, 31.522]], "symbols": ["In", "N", "Ga", "N", "Ga", "N", "Ga", "N", "Al", "N", "Ga", "N", "Ga", "N", "Ga", "N", "Ga", "N", "Ga", "N", "Ga", "N", "In", "N", "Ga", "N", "Ga", "N", "In", "N", "Ga", "N", "In", "N", "Ga", "N", "Al", "N", "Ga", "N", "Ga", "N", "Ga", "N", "Ga", "N", "Ga", "N", "Ga", "N", "Ga", "N", "Ga", "N", "Ga", "N", "Ga", "N", "Ga", "N", "Ga", "N", "Ga", "N", "Ga", "N", "Ga", "N", "Ga", "N", "Ga", "N", "Ga", "N", "Ga", "N", "Ga", "N", "Ga", "N", "Ga", "N", "Ga", "N", "Ga", "N", "Ga", "N", "Ga", "N", "Ga", "N", "Ga", "N", "Ga", "N"], "positions_A": [[0.011, 1.836, 1.371], [0.011, 1.834, 3.481], [1.612, 0.9, 4.012], [1.689, 0.825, 0.652], [0.01, 1.859, 6.607], [0.097, 1.908, 8.58], [1.605, 0.927, 9.277], [1.601, 0.91, 5.978], [-1.574, 4.603, 1.328], [-1.582, 4.607, 3.237], [-0.021, 3.694, 3.988], [-0.028, 3.801, 0.663], [-1.596, 4.586, 6.644], [-1.601, 4.592, 8.628], [-0.013, 3.686, 9.335], [-0.098, 3.646, 5.92], [3.185, 1.826, 1.34], [3.181, 1.832, 3.308], [4.76, 0.931, 4.016], [4.684, 0.862, 0.639], [3.177, 1.865, 6.614], [3.089, 1.919, 8.565], [4.764, 0.961, 9.359], [4.768, 1.024, 5.96], [1.587, 4.599, 1.354], [1.59, 4.601, 3.337], [3.21, 3.677, 3.934], [3.222, 3.696, 0.725], [1.607, 4.573, 6.665], [1.603, 4.492, 8.765], [3.196, 3.669, 9.371], [3.289, 3.632, 5.874], [0.039, 1.846, 12.066], [-0.009, 1.832, 14.172], [1.593, 0.891, 14.685], [1.683, 0.823, 11.252], [-1.586, 4.599, 11.971], [-1.6, 4.594, 13.904], [-0.024, 3.694, 14.673], [-0.048, 3.788, 11.291], [3.156, 1.83, 12.032], [3.153, 1.832, 13.996], [4.739, 0.898, 14.662], [4.681, 0.871, 11.456], [1.576, 4.571, 12.009], [1.574, 4.573, 13.983], [3.178, 3.676, 14.625], [3.22, 3.683, 11.363], [-0.014, 1.83, 17.238], [-0.006, 1.832, 19.199], [1.584, 0.916, 19.854], [1.59, 0.9, 16.629], [-0.001, 1.833, 22.454], [0.002, 1.833, 24.407], [1.593, 0.916, 25.054], [1.589, 0.915, 21.808], [0.008, 1.836, 27.662], [0.009, 1.838, 29.627], [1.615, 0.906, 30.239], [1.595, 0.918, 27.007], [-1.606, 4.583, 17.277], [-1.599, 4.586, 19.223], [-0.004, 3.666, 19.855], [-0.016, 3.682, 16.622], [-1.59, 4.59, 22.454], [-1.587, 4.59, 24.407], [0.003, 3.67, 25.053], [-0.001, 3.669, 21.809], [-1.588, 4.588, 27.642], [-1.591, 4.586, 29.587], [0.006, 3.694, 30.244], [0.007, 3.67, 27.006], [3.173, 1.835, 17.26], [3.176, 1.835, 19.212], [4.769, 0.914, 19.852], [4.751, 0.905, 16.615], [3.181, 1.831, 22.455], [3.185, 1.832, 24.408], [4.777, 0.916, 25.055], [4.772, 0.915, 21.806], [3.187, 1.841, 27.645], [3.189, 1.848, 29.594], [4.765, 0.908, 30.23], [4.781, 0.917, 27.011], [1.584, 4.585, 17.259], [1.588, 4.585, 19.212], [3.175, 3.668, 19.866], [3.177, 3.671, 16.591], [1.589, 4.59, 22.455], [1.592, 4.591, 24.408], [3.185, 3.671, 25.045], [3.18, 3.67, 21.816], [1.602, 4.586, 27.644], [1.607, 4.585, 29.595], [3.192, 3.676, 30.269], [3.188, 3.672, 26.993]]}, "run_times": ["r²SCAN+rVV10 relaxation of a strained layer in VASP, 2 runs (4 to 32 atoms): 84 to 2,213 s each on 16 vCPUs (Intel Xeon).", "r²SCAN and HSE06 levels of a strained layer in VASP, 2 runs (4 to 32 atoms): 319 to 3,284 s each on 16 vCPUs (AMD EPYC).", "r²SCAN levels of a strained layer, without and with spin–orbit coupling, in VASP, 2 runs (4 to 32 atoms): 88 to 893 s each on 16 vCPUs (AMD EPYC).", "r²SCAN relaxation of the superlattice in VASP, 2 runs (96 atoms): 2,136 to 2,476 s each on 60 vCPUs (AMD EPYC)."]}